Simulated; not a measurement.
{"material": "AlN with Zn on 12.5% of the cation sites and Sn on 12.5% of the cation sites, stress-free", "series": ["AlN with 6 Zn on cation sites and 6 X on cation sites, in a cell of 48 formula units, stress-free: the element X changes", "AlN with 6 X on cation sites and 6 Sn on cation sites, in a cell of 48 formula units, stress-free: the element X changes", "AlN with n Zn on cation sites and n Sn on cation sites, in a cell of 48 formula units, stress-free: the number n changes"], "method": "Plane-wave PAW DFT in our DFT code, with static nuclei, in a neutral periodic cell of 48 formula units, Al36Zn6Sn6N48. Structures were searched with the learned potential PET-MAD, which also proposed the steps, and relaxed on r²SCAN+rVV10's forces at the k-point (¼, ¼, ¼). Values in r²SCAN, PBEsol and LDA are each relaxed again in that functional, on its own lattice, and HSE06's are single points on the r²SCAN+rVV10 structures. Energies, gaps and charges are taken on four k-points that include Γ, after a search for lower electronic states, which also tries spin in the main method, and in the others if the gap is narrow. A gap is between the last filled and the first empty level there, a defect's included. The smooth cutoff is centred at 570 eV, or 510 eV in HSE06. The cell's size and c/a are free, and it keeps its hexagonal or cubic shape. The cations are in one fixed quasi-random arrangement. Coordinations are Hoppe's effective ones, with their weighted bond lengths. The layered structure is the wurtzite's own cell, relaxed with each column's mean buckling held at zero, so it needn't be a minimum. Rock salt and zinc blende have a quasi-random arrangement of their own. Two cells' levels are lined up by the mean electrostatic potential at their N atoms. There is no vibrational, surface or interface energy.", "known_errors": ["The checks against measurements give mean differences, for r²SCAN+rVV10 unless another method is named. Our marks were set beforehand. A value's is in brackets, and changes between compositions or stresses have to be within 50% of their size, with 80% going the right way.", "The lattice constant a, against AlScN and GaScN films: 0.8% off on 13 values (mark 1%); the changes are 31% off; 9 of 9 go the right way. This met our marks.", "The ratio c/a, against AlScN, AlBN, GaScN and ZnMgO films: 0.9% off on 20 values (mark 1.5%); the changes are 33% off; 12 of 12 go the right way. This met our marks.", "The HSE06 gap, against AlScN, AlBN, AlYN and ZnMgO films: 12% off on 13 values (mark 10%); the changes are 39% off; 7 of 8 go the right way. This missed our marks.", "The dopant's share past which rock salt is lower than wurtzite, against where it first appears in films: 33% off on 4 values (mark 25%). This missed our marks. It's 49% against 35 to 40% in AlScN, 37% against 58% in ZnMgO, and 19% against 30% in AlCrN.", "Other dopants weren't checked, nor the effects of vacancies or strain.", "VASP's r²SCAN+rVV10 differs by 1% on 7 energies (of 339 meV per formula unit on average).", "In undoped crystals, on 33 energies (of 350 meV per formula unit on average), the differences from the RPA are 3% for r²SCAN+rVV10, 5% for r²SCAN, 9% for PBEsol, 6% for LDA and 4% for HSE06.", "A doped cell's stress-free phases are searched twice, the second time harder. So a lower form may remain.", "Another quasi-random arrangement of the dopants changed 36 energies between phases by 5% on average, and 27 meV per formula unit at most."], "energy_over_the_wurtzite_phase_meV_per_formula_unit": {"layered hexagonal (held flat)": {"r²SCAN+rVV10": 271.9, "r²SCAN": 281.2, "PBEsol": 244.2, "LDA": 247.6, "HSE06": 271.1, "methods_agree_on_the_sign": "yes"}, "rock salt": {"r²SCAN+rVV10": 397.6, "r²SCAN": 442.6, "PBEsol": 328.1, "LDA": 322.8, "HSE06": 406.5, "methods_agree_on_the_sign": "yes"}, "zinc blende": {"r²SCAN+rVV10": -0.4, "r²SCAN": 0.2, "PBEsol": -2.1, "LDA": -3.4, "HSE06": 5.0, "methods_agree_on_the_sign": "no"}}, "lowest_of_these": {"r²SCAN+rVV10": "zinc blende or wurtzite (within 2 meV)", "r²SCAN": "wurtzite or zinc blende (within 2 meV)", "PBEsol": "zinc blende", "LDA": "zinc blende", "HSE06": "wurtzite"}, "changes": {"from": "AlN, stress-free", "the layered hexagonal (held flat) phase's energy over the wurtzite phase's, in meV per formula unit": {"r²SCAN+rVV10": 54.5, "r²SCAN": 53.8, "PBEsol": 59.5, "LDA": 66.4, "HSE06": 55.2, "methods_agree_on_the_sign": "yes"}, "the rock salt phase's energy over the wurtzite phase's, in meV per formula unit": {"r²SCAN+rVV10": 96.7, "r²SCAN": 100.4, "PBEsol": 119.4, "LDA": 128.8, "HSE06": 116.1, "methods_agree_on_the_sign": "yes"}, "the zinc blende phase's energy over the wurtzite phase's, in meV per formula unit": {"r²SCAN+rVV10": -48.3, "r²SCAN": -48.1, "PBEsol": -46.6, "LDA": -48.5, "HSE06": -47.3, "methods_agree_on_the_sign": "yes"}, "the wurtzite phase's gap, in eV": {"r²SCAN+rVV10": -3.12, "r²SCAN": -3.12, "PBEsol": -2.77, "LDA": -2.96, "HSE06": -2.98, "methods_agree_on_the_sign": "yes"}, "the wurtzite phase's last filled and first empty levels, in eV": {"HSE06": [1.41, -1.56]}}, "phases": {"wurtzite": {"search": "PET-MAD relaxed 51 starts, of which 51 kept this phase, and r²SCAN+rVV10 refined 2.", "r²SCAN+rVV10": {"a_A": 3.171, "c_A": 5.095, "c_over_a": 1.607, "mean_u": 0.381, "least_and_most_buckling_of_a_column_A": [0.44, 0.7], "volume_per_cation_site_A3": 22.18, "by_element": {"Al": {"coordination": 3.9, "bond_A": 1.895, "bader_charge_e": 2.5}, "Sn": {"coordination": 4.0, "bond_A": 2.045, "bader_charge_e": 2.03}, "Zn": {"coordination": 3.9, "bond_A": 2.029, "bader_charge_e": 1.1}, "N": {"coordination": 3.9, "bond_A": 1.921, "bader_charge_e": -2.26}}}, "r²SCAN": {"a_A": 3.176, "c_A": 5.104}, "PBEsol": {"a_A": 3.177, "c_A": 5.106}, "LDA": {"a_A": 3.151, "c_A": 5.065}, "gap_eV": {"r²SCAN+rVV10": 1.77, "r²SCAN": 1.78, "PBEsol": 1.34, "LDA": 1.46, "HSE06": 2.65}}, "layered hexagonal (held flat)": {"r²SCAN+rVV10": {"a_A": 3.346, "c_A": 4.35, "c_over_a": 1.3, "mean_u": 0.5, "least_and_most_buckling_of_a_column_A": [0.0, 0.0], "volume_per_cation_site_A3": 21.08, "by_element": {"Al": {"coordination": 4.3, "bond_A": 1.941, "bader_charge_e": 2.52}, "Sn": {"coordination": 4.6, "bond_A": 2.077, "bader_charge_e": 2.17}, "Zn": {"coordination": 4.4, "bond_A": 2.073, "bader_charge_e": 1.15}, "N": {"coordination": 4.2, "bond_A": 1.969, "bader_charge_e": -2.3}}}, "r²SCAN": {"a_A": 3.349, "c_A": 4.362}, "PBEsol": {"a_A": 3.355, "c_A": 4.359}, "LDA": {"a_A": 3.329, "c_A": 4.317}, "gap_eV": {"r²SCAN+rVV10": 1.4, "r²SCAN": 1.43, "PBEsol": 0.93, "LDA": 1.05, "HSE06": 2.29}, "last_filled_and_first_empty_levels'_shifts_from_the_wurtzite_phase_eV": {"HSE06": [0.89, 0.53]}}, "rock salt": {"search": "PET-MAD relaxed 51 starts, of which 51 kept this phase, and r²SCAN+rVV10 refined 2.", "r²SCAN+rVV10": {"a_A": 4.155, "volume_per_cation_site_A3": 17.93, "by_element": {"Al": {"coordination": 5.8, "bond_A": 2.045, "bader_charge_e": 2.53}, "Sn": {"coordination": 5.9, "bond_A": 2.132, "bader_charge_e": 2.27}, "Zn": {"coordination": 5.8, "bond_A": 2.149, "bader_charge_e": 1.2}, "N": {"coordination": 5.8, "bond_A": 2.066, "bader_charge_e": -2.33}}}, "r²SCAN": {"a_A": 4.161}, "PBEsol": {"a_A": 4.164}, "LDA": {"a_A": 4.129}, "gap_eV": {"r²SCAN+rVV10": 2.95, "r²SCAN": 2.94, "PBEsol": 2.25, "LDA": 2.31, "HSE06": 3.79}, "last_filled_and_first_empty_levels'_shifts_from_the_wurtzite_phase_eV": {"HSE06": [0.03, 1.16]}}, "zinc blende": {"search": "PET-MAD relaxed 51 starts, of which 51 kept this phase, and r²SCAN+rVV10 refined 2.", "r²SCAN+rVV10": {"a_A": 4.459, "volume_per_cation_site_A3": 22.17, "by_element": {"Al": {"coordination": 4.0, "bond_A": 1.895, "bader_charge_e": 2.49}, "Sn": {"coordination": 4.0, "bond_A": 2.047, "bader_charge_e": 2.0}, "Zn": {"coordination": 3.9, "bond_A": 2.028, "bader_charge_e": 1.08}, "N": {"coordination": 3.9, "bond_A": 1.922, "bader_charge_e": -2.25}}}, "r²SCAN": {"a_A": 4.466}, "PBEsol": {"a_A": 4.468}, "LDA": {"a_A": 4.432}, "gap_eV": {"r²SCAN+rVV10": 2.05, "r²SCAN": 2.06, "PBEsol": 1.59, "LDA": 1.74, "HSE06": 2.91}, "last_filled_and_first_empty_levels'_shifts_from_the_wurtzite_phase_eV": {"HSE06": [-0.21, 0.05]}}}, "r²SCAN+rVV10_structure_of_the_wurtzite_phase": {"cell_A": [[9.512, 0.0, 0.0], [0.0, 10.984, 0.0], [0.0, 0.0, 10.191]], "fractional_positions": {"Al": "0.9962 0.0040 0.9967; 0.1613 0.2489 0.0000; 0.0020 0.1618 0.2497; 0.1647 0.4102 0.2481; 0.9983 0.9999 0.5002; 0.1625 0.2458 0.5018; 0.0004 0.1671 0.7474; 0.1613 0.4115 0.7539; 0.9990 0.4976 0.9941; 0.9997 0.6706 0.2569; 0.1645 0.9265 0.2565; 0.9977 0.5006 0.5085; 0.1592 0.7582 0.5088; 0.9955 0.6659 0.7446; 0.1658 0.9229 0.7429; 0.3294 0.1656 0.2551; 0.4995 0.4086 0.2508; 0.5023 0.2432 0.5034; 0.3314 0.4951 0.9958; 0.5048 0.7548 0.9879; 0.5002 0.9283 0.2547; 0.5037 0.7594 0.5118; 0.4998 0.9189 0.7497; 0.8357 0.2464 0.9918; 0.6677 0.1585 0.2556; 0.6684 0.9972 0.4999; 0.8340 0.2437 0.5064; 0.6684 0.1632 0.7423; 0.8336 0.4145 0.7504; 0.6679 0.5025 0.9895; 0.8328 0.7540 0.9916; 0.8364 0.9234 0.2516; 0.6699 0.4990 0.5135; 0.8364 0.7542 0.5071; 0.6697 0.6692 0.7499; 0.8353 0.9191 0.7491", "Sn": "0.1623 0.7562 0.9862; 0.5007 0.2449 0.9940; 0.3316 0.6691 0.2459; 0.3322 0.4939 0.5092; 0.8369 0.4109 0.2505; 0.6704 0.6741 0.2528", "Zn": "0.3368 0.9998 0.0005; 0.3338 0.0014 0.5009; 0.3310 0.1628 0.7424; 0.5045 0.4119 0.7505; 0.3354 0.6718 0.7498; 0.6693 0.9931 0.9994", "N": "0.0001 0.0015 0.1869; 0.1616 0.2496 0.1897; 0.9968 0.1657 0.4363; 0.1515 0.4142 0.4335; 0.9975 0.0042 0.6860; 0.1520 0.2559 0.6839; 0.9991 0.1682 0.9374; 0.1632 0.4165 0.9435; 0.0096 0.5080 0.1853; 0.1538 0.7591 0.1940; 0.9975 0.6639 0.4425; 0.1519 0.9124 0.4372; 0.9986 0.4996 0.6931; 0.1525 0.7550 0.6926; 0.9875 0.6581 0.9336; 0.1554 0.9284 0.9297; 0.3313 0.0015 0.2053; 0.5036 0.2454 0.2013; 0.3314 0.1836 0.4369; 0.5145 0.4153 0.4364; 0.3337 0.9877 0.6929; 0.5114 0.2440 0.6832; 0.3188 0.1723 0.9431; 0.5011 0.4268 0.9508; 0.3327 0.4875 0.1919; 0.5014 0.7645 0.1800; 0.3332 0.6773 0.4494; 0.5132 0.9106 0.4359; 0.3220 0.4948 0.7040; 0.5125 0.7529 0.6913; 0.3417 0.6605 0.9590; 0.5008 0.9097 0.9318; 0.6696 0.9988 0.2009; 0.8330 0.2372 0.1833; 0.6709 0.1653 0.4406; 0.8334 0.4147 0.4521; 0.6709 0.9984 0.6866; 0.8347 0.2503 0.6907; 0.6793 0.1677 0.9285; 0.8335 0.4151 0.9436; 0.6582 0.4970 0.1824; 0.8466 0.7567 0.1841; 0.6685 0.6650 0.4531; 0.8350 0.9144 0.4393; 0.6801 0.5067 0.6937; 0.8341 0.7520 0.6908; 0.6701 0.6673 0.9420; 0.8468 0.9115 0.9339"}}, "run_times": ["one phase's search with PET-MAD, and its r²SCAN+rVV10 relaxations in our DFT code, 6 runs (96 atoms): 88 to 207 s each on 8 vCPUs (AMD EPYC, AMD EPYC 9755).", "one route's r²SCAN+rVV10 relaxations and elastic bands in our DFT code, with starts and steps from PET-MAD (96 atoms): 886 s on 8 vCPUs (AMD EPYC 9755).", "r²SCAN+rVV10 single points in our DFT code, with a search for lower electronic states and Bader charges (96 atoms): 412 s on 8 vCPUs (AMD EPYC 9755).", "the phases, bands and saddle relaxed again in r²SCAN, in our DFT code, with steps from PET-MAD (96 atoms): 412 s on 8 vCPUs (AMD EPYC 9755).", "r²SCAN single points in our DFT code, with a search for lower electronic states (96 atoms): 132 s on 8 vCPUs (AMD EPYC 9755).", "the phases, bands and saddle relaxed again in PBEsol, in our DFT code, with steps from PET-MAD (96 atoms): 451 s on 8 vCPUs (AMD EPYC 9755).", "PBEsol single points in our DFT code, with a search for lower electronic states (96 atoms): 70 s on 8 vCPUs (AMD EPYC 9755).", "the phases, bands and saddle relaxed again in LDA, in our DFT code, with steps from PET-MAD (96 atoms): 367 s on 8 vCPUs (AMD EPYC 9755).", "LDA single points in our DFT code, with a search for lower electronic states (96 atoms): 63 s on 8 vCPUs (AMD EPYC 9755).", "HSE06 single points in our DFT code, with a search for lower electronic states (96 atoms): 34 s on one H100."]}